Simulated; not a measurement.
{"series": "on several surfaces: first SiH₂I₂ binds at X–H and loses I as HI; and in this step the radical H takes a hydrogen from the grafted group's central atom", "what_changes": "the surface", "about": "These values are gathered from the members' own records, and the series may have further members that aren't given here. A pair of members is compared in the methods that have both. The methods disagree on it if two put it in opposite orders, each by more than any stated margin, and it's otherwise too close to tell if one is within that margin. Signs are counted likewise. A percentage is null where the mean size is within the margin. Agreement between methods doesn't show that they're right.", "quantities": [{"quantity": "the largest rise on the whole way from the reactants to the products, any desorption included, in eV", "methods_and_checks": ["Plane-wave PAW DFT on slabs in VASP 6.6.1, with no zero-point terms. A learned potential proposed the structures, r²SCAN+rVV10 converged them, and any other method is a single point on those. This sort of step hasn't been checked against measurements. Where 17 of our saddles' energies from the gas were set against experiments, mostly for small molecules on silicon and metals, r²SCAN+rVV10 was off by 0.38 eV on average (70% of their mean size), and too low in 16. On the same structures the error was 0.30 eV (55%) in rev-vdW-DF2, 0.28 eV (51%) in RPBE. These checks, and any counts of repeated searches, are from calculations in our DFT code, another code. On our DFT code's structures for 81 cases, VASP's barriers and energies differed from that code's by a mean 0.016 eV in r²SCAN+rVV10 (1.4% of their mean size), by 0.009 eV or less in HSE06-D3(BJ) and RPBE (under 1%), and by 0.031 eV in rev-vdW-DF2 (3%). In the 38 quickest of 64 cases that were repeated whole, r²SCAN+rVV10's values differed by a median 0.013 eV (1%). But three of those searches ended with another path or site, and had values up to fourfold, or 1.5 eV, apart. RPBE has no dispersion term, so can put a state that dispersion binds, as it does a large adsorbed molecule, far too high. The methods' agreement is therefore also counted without it. A value “on a cluster” is a hybrid's on the slab, corrected to the named method on a cluster that is cut from it, and so isn't independent of that hybrid's."], "members": [{"member": "α-cristobalite SiO₂(101) with 4.9 single silanols per nm²", "note": "No saddle was found. Its radical was aimed by rule, with no wider search.", "r²SCAN+rVV10": 0.09, "CCSD(T) on a cluster": 0.1, "HSE06-D3(BJ)": 0.11, "rev-vdW-DF2": 0.09, "RPBE": 0.0, "ωB97M-V on a cluster": 0.1}, {"member": "β-Si₃N₄(0001) with 6.0 NH₂ and 6.0 NH per nm²", "note": "No saddle was found. Its radical was aimed by rule, with no wider search.", "r²SCAN+rVV10": 0.05, "CCSD(T) on a cluster": 0.07, "HSE06-D3(BJ)": 0.08, "rev-vdW-DF2": 0.07, "RPBE": 0.11, "ωB97M-V on a cluster": 0.07}], "agreement": {"margin": 0.03, "all methods but CCSD(T) on a cluster and RPBE and ωB97M-V on a cluster": {"on_each_member's_sign": {"agree": 2, "disagree": 0}, "on_each_pair's_order": {"agree": 0, "disagree": 0, "too_close_to_tell": 1}}, "all methods": {"on_each_member's_sign": {"agree": 1, "disagree": 0, "too_close_to_tell": 1}, "on_each_pair's_order": {"agree": 0, "disagree": 1}}, "HSE06-D3(BJ) against r²SCAN+rVV10": {"on_each_member's_sign": {"agree": 2, "disagree": 0}, "on_each_pair's_order": {"agree": 0, "disagree": 0, "too_close_to_tell": 1}, "mean_difference": 0.025, "mean_absolute_difference_as_percent_of_the_mean_size": 35.7, "mean_absolute_difference_in_changes_between_members_as_percent_of_their_mean_size": 25.0}, "rev-vdW-DF2 against r²SCAN+rVV10": {"on_each_member's_sign": {"agree": 2, "disagree": 0}, "on_each_pair's_order": {"agree": 0, "disagree": 0, "too_close_to_tell": 1}, "mean_difference": 0.01, "mean_absolute_difference_as_percent_of_the_mean_size": 14.3, "mean_absolute_difference_in_changes_between_members_as_percent_of_their_mean_size": 50.0}, "CCSD(T) on a cluster against r²SCAN+rVV10": {"on_each_member's_sign": {"agree": 2, "disagree": 0}, "on_each_pair's_order": {"agree": 0, "disagree": 0, "too_close_to_tell": 1}, "mean_difference": 0.015, "mean_absolute_difference_as_percent_of_the_mean_size": 21.4, "mean_absolute_difference_in_changes_between_members_as_percent_of_their_mean_size": 25.0}, "RPBE against r²SCAN+rVV10": {"on_each_member's_sign": {"agree": 1, "disagree": 0, "too_close_to_tell": 1}, "on_each_pair's_order": {"agree": 0, "disagree": 1}, "mean_difference": -0.015, "mean_absolute_difference_as_percent_of_the_mean_size": 107.1, "mean_absolute_difference_in_changes_between_members_as_percent_of_their_mean_size": 375.0}, "ωB97M-V on a cluster against r²SCAN+rVV10": {"on_each_member's_sign": {"agree": 2, "disagree": 0}, "on_each_pair's_order": {"agree": 0, "disagree": 0, "too_close_to_tell": 1}, "mean_difference": 0.015, "mean_absolute_difference_as_percent_of_the_mean_size": 21.4, "mean_absolute_difference_in_changes_between_members_as_percent_of_their_mean_size": 25.0}}}, {"quantity": "the reaction energy, in eV", "methods_and_checks": ["Plane-wave PAW DFT on slabs in VASP 6.6.1, with no zero-point terms. A learned potential proposed the structures, r²SCAN+rVV10 converged them, and any other method is a single point on those. This sort of step hasn't been checked against measurements. Where 17 of our saddles' energies from the gas were set against experiments, mostly for small molecules on silicon and metals, r²SCAN+rVV10 was off by 0.38 eV on average (70% of their mean size), and too low in 16. On the same structures the error was 0.30 eV (55%) in rev-vdW-DF2, 0.28 eV (51%) in RPBE. These checks, and any counts of repeated searches, are from calculations in our DFT code, another code. On our DFT code's structures for 81 cases, VASP's barriers and energies differed from that code's by a mean 0.016 eV in r²SCAN+rVV10 (1.4% of their mean size), by 0.009 eV or less in HSE06-D3(BJ) and RPBE (under 1%), and by 0.031 eV in rev-vdW-DF2 (3%). In the 38 quickest of 64 cases that were repeated whole, r²SCAN+rVV10's values differed by a median 0.013 eV (1%). But three of those searches ended with another path or site, and had values up to fourfold, or 1.5 eV, apart. RPBE has no dispersion term, so can put a state that dispersion binds, as it does a large adsorbed molecule, far too high. The methods' agreement is therefore also counted without it. A value “on a cluster” is a hybrid's on the slab, corrected to the named method on a cluster that is cut from it, and so isn't independent of that hybrid's."], "members": [{"member": "α-cristobalite SiO₂(101) with 4.9 single silanols per nm²", "note": "Its radical was aimed by rule, with no wider search.", "r²SCAN+rVV10": -0.75, "CCSD(T) on a cluster": -0.62, "HSE06-D3(BJ)": -0.65, "rev-vdW-DF2": -0.9, "RPBE": -0.86, "ωB97M-V on a cluster": -0.58}, {"member": "β-Si₃N₄(0001) with 6.0 NH₂ and 6.0 NH per nm²", "note": "Its radical was aimed by rule, with no wider search.", "r²SCAN+rVV10": -0.78, "CCSD(T) on a cluster": -0.65, "HSE06-D3(BJ)": -0.67, "rev-vdW-DF2": -0.92, "RPBE": -0.93, "ωB97M-V on a cluster": -0.61}], "agreement": {"margin": 0.03, "all methods but CCSD(T) on a cluster and RPBE and ωB97M-V on a cluster": {"on_each_member's_sign": {"agree": 2, "disagree": 0}, "on_each_pair's_order": {"agree": 0, "disagree": 0, "too_close_to_tell": 1}}, "all methods": {"on_each_member's_sign": {"agree": 2, "disagree": 0}, "on_each_pair's_order": {"agree": 0, "disagree": 0, "too_close_to_tell": 1}}, "HSE06-D3(BJ) against r²SCAN+rVV10": {"on_each_member's_sign": {"agree": 2, "disagree": 0}, "on_each_pair's_order": {"agree": 0, "disagree": 0, "too_close_to_tell": 1}, "mean_difference": 0.105, "mean_absolute_difference_as_percent_of_the_mean_size": 13.7, "mean_absolute_difference_in_changes_between_members_as_percent_of_their_mean_size": 33.3}, "rev-vdW-DF2 against r²SCAN+rVV10": {"on_each_member's_sign": {"agree": 2, "disagree": 0}, "on_each_pair's_order": {"agree": 0, "disagree": 0, "too_close_to_tell": 1}, "mean_difference": -0.145, "mean_absolute_difference_as_percent_of_the_mean_size": 19.0, "mean_absolute_difference_in_changes_between_members_as_percent_of_their_mean_size": 33.3}, "CCSD(T) on a cluster against r²SCAN+rVV10": {"on_each_member's_sign": {"agree": 2, "disagree": 0}, "on_each_pair's_order": {"agree": 0, "disagree": 0, "too_close_to_tell": 1}, "mean_difference": 0.13, "mean_absolute_difference_as_percent_of_the_mean_size": 17.0, "mean_absolute_difference_in_changes_between_members_as_percent_of_their_mean_size": 0.0}, "RPBE against r²SCAN+rVV10": {"on_each_member's_sign": {"agree": 2, "disagree": 0}, "on_each_pair's_order": {"agree": 0, "disagree": 0, "too_close_to_tell": 1}, "mean_difference": -0.13, "mean_absolute_difference_as_percent_of_the_mean_size": 17.0, "mean_absolute_difference_in_changes_between_members_as_percent_of_their_mean_size": 133.3}, "ωB97M-V on a cluster against r²SCAN+rVV10": {"on_each_member's_sign": {"agree": 2, "disagree": 0}, "on_each_pair's_order": {"agree": 0, "disagree": 0, "too_close_to_tell": 1}, "mean_difference": 0.17, "mean_absolute_difference_as_percent_of_the_mean_size": 22.2, "mean_absolute_difference_in_changes_between_members_as_percent_of_their_mean_size": 0.0}}}]}